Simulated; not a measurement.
{"formula": "Ti2V3Co", "space_group": "R-3m", "property": "electric field gradients and quadrupole couplings", "method": {"name": "r²SCAN", "program": "dft", "known_error": "In our tests on 74 crystals, 83 quadrupole couplings of various elements lay typically 10% from the measured ones, and within 25% four times in five, though small ones can be far off."}, "notes": ["The gradients are for atoms at rest. Vzz is the tensor's principal value of largest size. A coupling is the size of eQVzz/h, for the isotope's tabulated quadrupole moment Q (Stone, IAEA, INDC(NDS)-0833, 2021).", "The remaining notes are on the crystal's structure and ground state.", "r²SCAN puts the magnetic metals Cr, Fe and Co too low in energy beside many of their compounds, so one that has been made can seem unstable, most of all where that element is among its competing phases."], "caution": "Some of these results are doubtful; see the notes after them.", "structure": {"cell": {"a": 4.955, "c": 11.865}, "sites": [["Ti", "6c", 0, 0, 0.3745], ["V", "9d", 0.5, 0, 0.5], ["Co", "3a", 0, 0, 0]], "relaxed_in": "r²SCAN", "starting_structure": "a guess, made by putting other elements into a known structure and scaling its cell"}, "values": {"sites": {"Ti": {"Vzz_1e21_V_per_m2": -2.91, "asymmetry": 0.0, "isotope": "49Ti", "quadrupole_coupling_size_MHz": 17.4, "highest_NQR_line_MHz": 3.72}, "V": {"Vzz_1e21_V_per_m2": -0.92, "asymmetry": 0.47, "Vzz_axis": "at 45° to its shortest bond (to Co)", "isotope": "51V", "quadrupole_coupling_size_MHz": 1.16, "highest_NQR_line_MHz": 0.242}, "Co": {"Vzz_1e21_V_per_m2": -1.6, "asymmetry": 0.0, "isotope": "59Co", "quadrupole_coupling_size_MHz": 16.3, "highest_NQR_line_MHz": 3.49}}}, "ground_state": {"method": "r²SCAN", "program": "dft", "energy_above_hull_meV_per_atom": 19, "magnetic_order": "none"}, "notes_on_the_results": {"notes": ["By Löwdin's projections, V's d orbitals hold 4.07 electrons, and dxy + dx²−y² − (dxz + dyz)/2 − dz² is +0.14, with z along the axis of Vzz. These counts move charge from anions to cations, so they compare only between sites with like neighbours, and to about 0.03 electron. A positive imbalance makes Vzz more positive, but uneven p orbitals, which aren't counted, often outweigh it.", "At Ti and Co, a coarser mesh of k-points may change the gradient by up to a quarter, or by 0.04 × 10²¹ V/m² where it is small."]}, "run_times": {"this_property": ["r²SCAN single point with electric field gradients (6 atoms, 17×17×17 k-mesh): 15 s on 16 vCPUs (AMD EPYC).", "r²SCAN single point with electric field gradients (6 atoms, 13×13×13 k-mesh): 22 s on 4 vCPUs (AMD EPYC).", "r²SCAN single point (6 atoms, 10×10×10 k-mesh): 23 s on 4 vCPUs (AMD EPYC).", "Together these used 7.0 vCPU-minutes."]}}